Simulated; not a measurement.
{"formula": "Zr2Mo2C3", "space_group": "C2/m", "property": "orbital make-up of the electronic states", "method": {"name": "r²SCAN, with Löwdin's projections of the states", "program": "our DFT code", "known_error": "In our tests on 61 crystals, our DFT code and VASP agreed within 0.05 eV on a centre and 1 point on a share nine times in ten, but another choice of orbitals often changes a share by 10 to 60% of itself, and typically moves a centre by 0.1 eV, or by 0.3 for an early metal's d and 0.7 for a metal's p."}, "notes": ["Our DFT code projects the states on free atoms' orbitals, made orthogonal by Löwdin's method, and our own script averages over energy, so counts and shares are approximate.", "A shell's centre is the mean energy of the middle 80% of its filled states, over all its element's atoms, and its marks are the means around their 10% and 90% points. Its count includes its share of the bonds, so a formally empty shell has one too.", "Energies are from the Fermi level, and states are counted down to −17 eV. A shell may have gaps between its marks, so its centre is a mean and needn't be a level. Weight in a distant band can pull a mark far out, and the centre too.", "Densities of states are of both spins, and are converged to about 5%, except beside narrow peaks and in dips. Those at the Fermi level are averaged over about 0.1 eV, so beside a steep edge they take in its tail.", "The rest of the states lies in shells that aren't named, such as most elements' outer s, or in no orbital, as between the atoms. Most metals' empty p shells aren't projected on, so their neighbours' counts and shares take in part of that weight."], "values": {"filled_shells": {"Zr 4d": {"electrons_per_atom": 2.9, "centre_eV": null, "lower_mark_eV": null, "upper_mark_eV": -0.8}, "Mo 4d": {"electrons_per_atom": 5.0, "centre_eV": -3.35, "lower_mark_eV": null, "upper_mark_eV": -0.7}, "C 2p": {"electrons_per_atom": 3.2, "centre_eV": -4.16, "lower_mark_eV": -5.8, "upper_mark_eV": -2.2}}, "states_at_the_fermi_level_per_eV_per_atom": 0.43, "mean_states_per_eV_per_atom_in_ranges_from_the_fermi_level": {"−1.5 to 0 eV": 0.39, "−0.3 to 0 eV": 0.48, "0 to 0.3 eV": 0.43, "0 to 1.5 eV": 0.38}, "shares_at_the_fermi_level_percent": {"Mo 4d": 55, "Zr 4d": 26, "C 2p": 14, "the rest": 5}, "states_at_the_fermi_level_per_eV_per_atom_of_its_element": {"Zr 4d": 0.39, "Mo 4d": 0.84, "C 2p": 0.14}}, "structure": {"cell": {"a": 11.017, "b": 3.204, "c": 5.488, "beta": 108.15}, "sites": [["Zr", "4i", 0.385, 0, 0.1559], ["Mo", "4i", 0.1489, 0, 0.3413], ["C", "2a", 0, 0, 0], ["C", "4i", 0.2472, 0, 0.748]], "relaxed_in": "r²SCAN", "starting_structure": "a calculated one from the Open Quantum Materials Database"}, "ground_state": {"method": "r²SCAN", "program": "our DFT code", "energy_above_hull_meV_per_atom": 6, "magnetic_order": "none"}, "notes_on_the_results": {"notes": ["Part of Zr 4d lies far down, among the s bands, which pull its lower mark down to −9.0 eV, and can pull its centre too, which comes out at −3.36 eV, so neither is given as a value.", "Part of Mo 4d lies far down, among the s bands, which pull its lower mark down to −7.9 eV, so that isn't given as a value.", "Within 1.5 eV of the Fermi level the density of states, per eV and atom and averaged over about 0.1 eV, is highest (0.67) at the lower end of that range. Within 1.5 eV of the Fermi level it is lowest (0.19) at −0.95 eV."]}, "run_times": {"this_property": ["Our DFT code, r²SCAN single point with density of states (7 atoms, 1,008 k-points, 5,733-point k-mesh for the density of states): 27 s on 16 vCPUs (AMD EPYC)."]}}